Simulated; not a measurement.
{"formula": "LiSrBO3", "space_group": "P2_1/c", "property": "refractive index and optical absorption", "method": {"name": "r²SCAN by independent particles, moved to HSE06's gap, without excitons, local fields, phonons or spin–orbit coupling", "program": "dft", "known_error": "In our tests on 54 crystals with direct gaps over 1.2 eV, it missed the refractive index measured below the gap by 3% on average, while Abbe numbers were about a quarter too high, and absorption near the edge was often only half the measured."}, "notes": ["The onsets share the error of HSE06's gap. In our tests on 19 crystals other than halides to which it gave over 6 eV, HSE06 missed the measured gap, mostly an edge of absorption, by 0.65 eV on average, and was usually too narrow.", "Coordinates of k are in the reciprocal axes of the conventional cell.", "The remaining notes are on the crystal's structure and ground state.", "The gap in r²SCAN is typically 20 to 30% too narrow, by our tests."], "structure": {"cell": {"a": 6.478, "b": 6.699, "c": 7.682, "beta": 122.64}, "sites": [["Li", "4e", 0.0915, 0.0918, 0.1937], ["Sr", "4e", 0.3347, 0.6238, 0.135], ["B", "4e", 0.2359, 0.135, 0.9256], ["O", "4e", 0.0582, 0.1123, 0.7168], ["O", "4e", 0.2574, 0.5098, 0.5621], ["O", "4e", 0.3851, 0.1997, 0.4924]], "relaxed_in": "r²SCAN", "starting_structure": "a measured one from the Crystallography Open Database"}, "values": {"refractive_index_at_long_wavelengths": 1.65, "electronic_permittivity": 2.73, "refractive_index_at_589_nm": 1.67, "refractive_index_at_589_nm_by_polarisation": {"at 16° from a": 1.64, "along b": 1.67, "at 48° from c": 1.69}, "birefringence_at_long_wavelengths": 0.053, "birefringence_at_589_nm": 0.056, "abbe_number": 65, "onset_of_direct_absorption_at_1_per_μm_eV": 7.12, "onset_above_band_gap_eV": 0.89, "onset_of_direct_absorption_at_10_per_μm_eV": 7.78, "direct_absorption_at_589_nm_per_μm": 0, "efficiency_of_an_ideal_solar_cell_0.5_μm_thick_by_direct_absorption_percent": 0.0}, "ground_state": {"method": "r²SCAN", "program": "dft", "energy_above_hull_meV_per_atom": 0, "magnetic_order": "none"}, "notes_on_the_results": {"notes": ["Every transition is moved up by 1.08 eV, which makes the least direct gap 6.49 eV, as in HSE06. The band gap in HSE06 is 6.23 eV, and without phonons nothing is absorbed between the two.", "The transition across r²SCAN's least direct gap, at a point near k = (0.02, 0, 0.06), is weak: its Kane energy 2|p|²/m is 0.03 eV, as a mean over polarisations. The first transition at that point whose mean Kane energy is 1 eV or more lies 0.67 eV higher.", "Direct absorption that is under 1 per μm, but can still matter in a thick piece, begins at the least direct gap of 6.49 eV.", "Some polarisation reaches 1 per μm at 7.09 eV, and at 7.43 eV all of them do, a spread of 0.34 eV. The first polarisation lies nearly perpendicular to the ab plane and the last at 10° from a, 90° apart.", "Up to 13 eV, the mean ε₂, smoothed, has peaks of 3.4 at 9.5 eV and 3.3 at 10.9 eV."]}, "run_times": {"this_property": ["HSE06 single point with band energies (24 atoms, 3×3×3 k-mesh, bands at 8 k-points): 17 s on 16 vCPUs (AMD EPYC).", "r²SCAN single point with independent-particle optics, 2 runs (24 atoms, 72 k-points): 17 s (1 k-point for the optics, 63 empty bands) and 5.0 min (85 empty bands) on 4 vCPUs (AMD EPYC).", "Together these used 26 vCPU-minutes."]}}